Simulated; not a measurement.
{"formula": "Mg3Zr2TiN6", "space_group": "C2/m", "property": "band gap under pressure", "method": {"name": "r²SCAN, from cells of slightly less and more volume with the shape and atoms relaxed, at 0 K", "program": "dft", "known_error": "In our tests of r²SCAN on nine mostly stiff crystals without moments, the gap's dE/d ln V was on average 1.0 eV from the measured one and its dE/dP 7 meV per GPa, though a soft crystal's error per GPa can be many times that."}, "caution": "Some of these results are doubtful; see the notes after them.", "structure": {"cell": {"a": 13.66, "b": 3.15, "c": 6.25, "beta": 102.65}, "sites": [["Mg", "2a", 0, 0, 0], ["Mg", "4i", 0.3379, 0, 0.6682], ["Zr", "4i", 0.3354, 0, 0.1729], ["Ti", "2c", 0, 0, 0.5], ["N", "4i", 0.1583, 0, 0.5819], ["N", "4i", 0.1676, 0, 0.0782], ["N", "4i", 0.4985, 0, 0.2684]], "relaxed_in": "r²SCAN", "starting_structure": "a calculated one from the Alexandria database"}, "values": {"gap_slope_with_pressure_meV_per_GPa": -4.6, "gap_slope_with_log_volume_eV": 0.9, "least_direct_gap_slope_with_log_volume_eV": -0.1, "hydrostatic_bulk_modulus_GPa": 194}, "ground_state": {"method": "r²SCAN", "program": "dft", "energy_above_hull_meV_per_atom": 31, "band_gap_eV": 1.09, "magnetic_order": "none"}, "notes_on_the_results": {"notes": ["With 2% less and more volume (steps of 0.02 in ln V), and the shape and atoms relaxed, the pressure changes by +4.04 and −3.72 GPa, which is a bulk modulus of 194 GPa. Each 1% of volume changes a by 0.38%, b by 0.29% and c by 0.35%, and the angles too.", "The r²SCAN gap changes by −19 meV when squeezed and by +17 meV when stretched, so dE/d ln V is 0.90 eV and dE/dP is −4.6 meV per GPa.", "The least direct gap changes by +1 meV when squeezed and by −3 meV when stretched, so its dE/d ln V is −0.10 eV and its dE/dP is 0.5 meV per GPa. The two sides differ, so that slope is rough.", "A slope of under 1 eV in the volume is within the method's error, so even its sign is unsure.", "The remaining notes are on the crystal's structure and ground state.", "At its size, the gap in r²SCAN is typically 20 to 40% too narrow, by our tests, and can be under half the real one."]}, "run_times": {"this_property": ["r²SCAN relaxation in a fixed cell, 7 runs (12 atoms, 288 k-points): from 7 s (4 steps) to 16 s (5 steps) on 16 vCPUs (AMD EPYC), summing to 81 s.", "r²SCAN single point with band energies, 3 runs (12 atoms, 80 k-points, bands at 78 k-points): 11 to 15 s each on 4 vCPUs (AMD EPYC), summing to 39 s.", "Together these used 24 vCPU-minutes."]}}